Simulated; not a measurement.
{"formula": "Al2Mo3O12", "space_group": "Pbcn", "property": "core-level binding energy in X-ray photoemission", "of": {"line": "Mo 3d5/2"}, "method": {"name": "HSE06 without the valence electrons' spin–orbit coupling, with a core electron taken out of one atom in a supercell of 68 atoms, and the valence electrons relaxed (ΔSCF)", "program": "dft", "known_error": "In our tests without moments, this calculation in HSE06 put 15 measured lines of elements past Ti too low by 0.4 to 2.8 eV, so only differences between one element's crystals should be set against measurements."}, "notes": ["The hole leaves the supercell charged. The DFT code adds 0.64 eV for its periodic images, with the electrons' permittivity of 3.0 to 3.1 that it gives in r²SCAN.", "Counted from the valence band's top, an energy tells as much of that top as of the atom's charge, and a spectrum that is counted from the Fermi level would lie higher.", "The sites of Mo are numbered as the structure lists them, and a value without a site is the mean over its atoms.", "The energies are the calculation's own, with no measured line to set their scale. In the supercell, the DFT code's search for a lower state of the electrons was off. Satellites, vibrations and surfaces are left out.", "The remaining notes are on the crystal's structure and ground state.", "In a wide-gap oxide of Ti, V, Nb, Ta, Mo or W, the gap in r²SCAN is typically 0 to 15% below the measured edge of absorption, by our tests."], "structure": {"cell": {"a": 12.54, "b": 9.047, "c": 9.129}, "sites": [["Al", "8d", 0.1195, 0.2502, 0.0356], ["Mo", "4c", 0, 0.5242, 0.25], ["Mo", "8d", 0.1452, 0.1019, 0.3799], ["O", "8d", 0.0207, 0.1795, 0.4239], ["O", "8d", 0.0628, 0.3652, 0.8826], ["O", "8d", 0.0965, 0.4101, 0.1667], ["O", "8d", 0.1401, 0.0907, 0.9069], ["O", "8d", 0.1723, 0.1365, 0.1935], ["O", "8d", 0.2439, 0.1802, 0.4929]], "relaxed_in": "r²SCAN", "starting_structure": "a calculated one from the Materials Project"}, "values": {"binding_energy_from_the_valence_band_top_eV": 228.63, "binding_energy_from_the_valence_band_top_by_site_eV": {"Mo1": 228.69, "Mo2": 228.6}, "counted_from": "the valence band's top"}, "ground_state": {"method": "r²SCAN", "program": "dft", "energy_above_hull_meV_per_atom": 0, "magnetic_order": "none"}, "notes_on_the_results": {"notes": ["The same calculation in plain r²SCAN gives a mean of 230.44 eV. Part of that difference is the core's own, and alike in all of the element's crystals."]}, "run_times": {"this_property": ["HSE06 single point (68 atoms, 4 k-points): 4.2 min on 16 vCPUs (AMD EPYC).", "r²SCAN DFPT permittivity and Born charges with their ground state (68 atoms, 8 k-points): 6.6 min on 16 vCPUs (AMD EPYC).", "pydefect, image-charge correction: 1 s on 4 vCPUs (Intel Xeon).", "HSE06 ΔSCF core-level binding energy from a ground state and a spin-polarised core-hole run, 2 runs (68 atoms, 4 k-points): 11 to 13 min each on 32 vCPUs.", "r²SCAN single point (68 atoms, 4 k-points): 21 s on 4 vCPUs (AMD EPYC).", "r²SCAN ΔSCF core-level binding energy from a ground state and a spin-polarised core-hole run, 2 runs (68 atoms, 4 k-points): 43 to 52 s each on 16 vCPUs.", "Together these used 16 vCPU-hours."]}}